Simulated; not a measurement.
{"formula": "TiPd8Cu2", "space_group": "C2/m", "property": "relaxed structure and formation energy", "method": {"name": "r²SCAN", "program": "dft", "known_error": "On alloys and other crystals with few anions or none in our tests, it missed measured formation enthalpies by 0.05 eV per atom and volumes by 1.5% on average. Its competing phases and elements may have used any of our builds. Put on one zero, their energies agreed within 0.13 meV per atom in nine of ten, but about one magnetic run in fifty ended in another state."}, "notes": ["A learned potential took the relaxation's first steps, and DFT finished it. No distortion of lower symmetry was looked for, except any that an order of spins or orbitals brings, so the crystal may be unstable against one.", "The hull is built from a list of measured and predicted phases of these elements, in the same method. Most of those were relaxed by a learned potential and then loosely by DFT, which in a few left the potential's cell as it was.", "In our tests the cohesive energies of 22 transition metals missed by 0.4 eV per atom on average, and a compound carries its elements' errors in proportion.", "The states at the Fermi level are averaged over about 0.1 eV.", "A label such as Pd1 counts that element's sites, in the structure's order.", "The formation energy is relative to ω-Ti (lower in r²SCAN than its usual form), fcc Pd (ferromagnetic in r²SCAN, unlike the real metal; the moments lower that metal by about 10 meV per Pd atom) and fcc Cu.", "Our list of phases has no other structure of this formula, so none was compared."], "structure": {"cell": {"a": 13.701, "b": 3.937, "c": 6.095, "beta": 106.5}, "sites": [["Ti", "2a", 0, 0, 0], ["Pd", "4i", 0.0959, 0, 0.4535], ["Pd", "4i", 0.1805, 0, 0.9166], ["Pd", "4i", 0.3609, 0, 0.8104], ["Pd", "4i", 0.4546, 0, 0.2688], ["Cu", "4i", 0.2736, 0, 0.3629]], "relaxed_in": "r²SCAN", "before_relaxation": {"source": "a calculated one from the Alexandria database", "space_group": "C2/m", "cell": {"a": 13.889, "b": 3.969, "c": 6.166, "beta": 106.28}, "sites": [["Ti", "2a", 0, 0, 0], ["Pd", "4i", 0.0952, 0, 0.4532], ["Pd", "4i", 0.1806, 0, 0.9153], ["Pd", "4i", 0.3617, 0, 0.8121], ["Pd", "4i", 0.4546, 0, 0.2685], ["Cu", "4i", 0.2733, 0, 0.3632]]}}, "values": {"formation_energy_eV_per_atom": -0.301, "energy_above_hull_meV_per_atom": 20, "cohesive_energy_eV_per_atom": 4.42, "band_gap_eV": 0.0, "states_at_fermi_level_per_eV_per_atom": 0.48, "unenhanced_sommerfeld_coefficient_mJ_per_K2_per_mol_of_atoms": 1.14, "density_g_per_cm3": 10.81, "volume_Å3_per_atom": 14.33, "magnetic_order": "none", "dimensions_of_bonding": 3, "is_polar": false, "nearest_neighbours_Å": {"Pd–Cu": 2.65, "Ti–Pd": 2.66}, "neighbours": {"Ti": "12 Pd at 2.66 to 2.75 Å [cuboctahedron]", "Pd1": "3 Cu (1 at 2.65 and 2 at 2.68 Å), 1 Ti at 2.70 Å and 8 Pd at 2.71 to 2.84 Å [cuboctahedron]", "Pd2": "3 Cu (1 at 2.66 and 2 at 2.79 Å), 1 Ti at 2.66 Å and 8 Pd (2 at 2.72, 4 at 2.73 and 2 at 2.74 Å) [cuboctahedron]", "Pd3": "3 Cu (1 at 2.65 and 2 at 2.70 Å), 7 Pd at 2.70 to 2.74 Å and 2 Ti at 2.75 Å [cuboctahedron]", "Pd4": "1 Cu at 2.70 Å, 9 Pd at 2.70 to 2.81 Å and 2 Ti at 2.74 Å [cuboctahedron]", "Cu": "10 Pd at 2.65 to 2.79 Å and 2 Cu at 2.78 Å [cuboctahedron]"}, "shortest_distances_of_other_pairs_Å": {"Ti–Cu": 3.77, "Ti–Ti": 3.94}, "lowest_mixture_of_other_formulas": [{"formula": "PdCu", "space_group": "Pm-3m", "share_of_atoms": 0.364, "formation_energy_eV_per_atom": -0.124, "structure_is_from": "the Materials Project"}, {"formula": "TiPd5", "space_group": "Cmmm", "share_of_atoms": 0.364, "formation_energy_eV_per_atom": -0.491, "structure_is_by_analogy": true}, {"formula": "TiPd8", "space_group": "I4/mmm", "share_of_atoms": 0.273, "formation_energy_eV_per_atom": -0.357, "structure_is_by_analogy": true}], "energy_above_that_mixture_meV_per_atom": 20}, "notes_on_the_results": {"notes": ["The relaxed crystal is itself among the listed phases, one from Alexandria.", "No lower state came from starting with parallel spins."]}, "run_times": {"relaxation_and_ground_state": ["The learned potential PET-MAD, first guess at the structure, which DFT may not use (11 atoms): 13 s on 4 vCPUs (AMD EPYC).", "r²SCAN single point, 2 runs (11 atoms): 19 s (72 k-points, spin-polarised) and 20 s (225 k-points, light settings) on 4 vCPUs (AMD EPYC).", "r²SCAN single point, 3 runs (11 atoms): from 11 s (225 k-points, spin-polarised, light settings) to 14 s (600 k-points) on 16 vCPUs (AMD EPYC), summing to 37 s.", "r²SCAN relaxation (11 atoms, 240 k-points, 5 steps): 14 s on 16 vCPUs (AMD EPYC).", "r²SCAN single point with band energies (11 atoms, 336 k-points, bands at 404 k-points): 24 s on 16 vCPUs (AMD EPYC).", "Together these used 23 vCPU-minutes."]}}